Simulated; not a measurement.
{"material": "amorphous B₅₅Si₂₄N₂₁ at 2.446 g/cm³", "family": "covalent amorphous films", "design": {"base": "B", "second": "N", "second_percent": 21, "third": "Si", "third_percent": 24, "fourth": null, "fourth_percent": 0, "packing": 91}, "nominal_atomic_percent": {"B": 55.0, "N": 21.0, "Si": 24.0}, "method": "One cell of this glass, which learned potentials quenched from the melt and DFT then relaxed. One cell's values scatter about the glass's. Springs hindered gas molecules from forming while it was hot, and where there is Si they also hinder any O from bonding to C or H. The density is an input. So fast a quench leaves far more dangling bonds than a real film has, and the composition may really crystallise or unmix. VASP then calculated the cells in r²SCAN+rVV10 at one k-point, without spin. A cell counts as relaxed if no force is over 0.15 eV/Å. A learned potential proposes how the ions follow a strain or a field, and directions in which it slides are pinned. That can leave one cell's modulus a fifth too high. The moduli are Voigt's averages, an upper bound. Neighbours are counted within 0.4 Å of the sum of their covalent radii but not across four-membered rings, and their means are over the atoms other than hydrogen. The mean bond length averages each kind of bond's median, and leaves out bonds to hydrogen. The formation energy is from the elements' crystals and molecules, whose runs had their own cutoff and k-meshes, with no correction. The electrons' responses are plain r²SCAN's. The spectrum is of independent electrons on a finer mesh, with the empty bands raised by HSE06's shift. The index is at 633 nm, from ε∞ in a finite field, with that spectrum's dispersion. A defect's absorption can pull a cell's index below √ε∞.", "check_against_measurements": {"summary": "Against measurements on deposited films, at their measured densities, this method's mean error, and its root-mean-square error in a change, were: Young's modulus 15% high and 31% (9 cases, and 4 with no value); index 31% high and 76% (10 cases, and 7 with no value); dielectric constant κ 4% low and 23% (13 cases, and 1 with no value). Over amorphous materials of all sorts, they were 1% high and 2% for 50 bond lengths, and 1% high and 13% for 53 coordination numbers. The index did no better than predicting no change. No formation energy or thermal conductivity was compared.", "properties": {"Young's modulus": {"bar": "missed, with an error in a change of 31%, against a bar of 22% and 143% for predicting no change", "least_change_taken_as_resolved": "37%"}, "dielectric constant κ": {"bar": "missed, with an error in a change of 23%, against a bar of 15% and 40% for predicting no change", "least_change_taken_as_resolved": "27%"}, "mean bond length": {"bar": "missed, with an error in a change of 2.7% among films, against a bar of 2% and 22% for predicting no change", "least_change_taken_as_resolved": "4%"}, "mean coordination number": {"bar": "missed, with an error in a change of 13% (15% among films), against a bar of 10% and 69% for predicting no change", "least_change_taken_as_resolved": "17%"}}, "failed": {"refractive index": "an error in a change of 76%, against a bar of 3.5% and 18% for predicting no change"}}, "caution": "Some of these results are doubtful; see the notes after them.", "atoms_in_the_cell": {"B": 55, "N": 21, "Si": 24}, "density_g_per_cm3": 2.446, "youngs_modulus_gpa": 208.262, "mean_coordination": 4.16, "mean_bond_length_angstrom": 1.81, "formation_energy_ev_per_atom": -0.154, "pressure_gpa": -1.277, "bulk_modulus_gpa": 134.162, "shear_modulus_gpa": 83.89, "failures": [], "structure_from_the_learned_potential": {"cubic_cell_side_angstrom": 10.199, "positions_angstrom": {"B": [[1.696, 9.795, 5.734], [6.303, 7.808, 4.578], [5.991, 0.428, 1.997], [7.141, 6.657, 3.083], [9.583, 1.41, 7.748], [2.199, 3.787, 9.849], [6.0, 4.256, 3.042], [0.488, 3.946, 7.286], [4.633, 0.308, 10.101], [1.832, 4.103, 2.412], [0.423, 3.305, 9.637], [7.953, 4.229, 8.213], [2.171, 0.063, 8.443], [9.962, 2.585, 6.641], [0.59, 5.16, 1.664], [0.815, 10.116, 4.231], [3.322, 1.384, 4.153], [1.73, 9.531, 2.912], [1.886, 1.17, 5.044], [1.326, 0.527, 9.863], [0.128, 3.597, 2.318], [9.705, 6.066, 2.66], [2.232, 8.836, 4.38], [1.462, 2.355, 2.071], [7.436, 6.42, 8.582], [9.647, 4.111, 0.706], [2.232, 5.053, 0.97], [6.139, 8.307, 9.649], [6.49, 1.702, 3.048], [9.997, 9.692, 10.191], [1.535, 2.153, 0.282], [6.266, 1.213, 4.84], [10.155, 2.45, 1.003], [2.825, 3.206, 1.201], [6.583, 8.997, 2.044], [8.781, 8.472, 6.012], [8.333, 4.708, 10.004], [4.402, 10.004, 2.241], [1.268, 9.47, 7.316], [7.774, 1.15, 4.133], [6.758, 3.518, 9.284], [0.817, 4.961, 10.135], [7.67, 0.512, 2.483], [3.034, 6.579, 0.665], [9.717, 3.983, 3.832], [4.076, 5.066, 7.101], [2.869, 6.351, 7.024], [3.323, 9.998, 3.459], [9.491, 3.193, 8.231], [5.282, 6.108, 1.591], [1.882, 1.061, 3.205], [3.285, 10.176, 5.214], [0.806, 7.395, 9.911], [0.341, 0.16, 8.484], [5.865, 5.373, 5.214]], "N": [[5.377, 3.73, 9.788], [8.021, 6.085, 9.879], [6.52, 8.066, 3.183], [5.592, 4.213, 4.411], [8.499, 6.732, 2.345], [6.943, 8.369, 0.677], [2.263, 7.814, 0.034], [6.225, 5.574, 2.388], [7.887, 5.601, 7.481], [6.409, 7.421, 8.497], [6.054, 2.99, 2.367], [9.891, 8.21, 0.17], [0.631, 6.134, 9.263], [6.901, 6.386, 4.704], [4.388, 6.739, 0.892], [3.706, 7.492, 7.623], [3.745, 10.017, 0.987], [5.698, 1.138, 0.61], [5.682, 8.362, 5.739], [5.268, 5.696, 6.455], [5.074, 9.286, 9.246]], "Si": [[2.144, 6.838, 5.06], [3.837, 3.005, 6.812], [7.778, 2.412, 7.275], [1.714, 2.919, 5.982], [8.395, 7.392, 0.734], [3.956, 4.242, 8.9], [8.829, 2.633, 4.972], [0.414, 7.914, 6.511], [5.331, 7.306, 7.093], [3.714, 1.308, 8.388], [9.015, 9.831, 4.492], [4.936, 2.768, 1.027], [1.822, 4.554, 4.349], [1.005, 5.865, 7.609], [8.272, 6.486, 6.004], [8.922, 0.865, 0.965], [5.188, 10.055, 5.859], [6.154, 0.212, 8.042], [3.257, 8.626, 8.773], [8.544, 9.851, 7.489], [9.996, 5.761, 4.651], [4.873, 2.6, 4.795], [7.165, 1.55, 9.795], [2.1, 9.441, 1.01]]}}, "structure_relaxed_by_dft": {"cubic_cell_side_angstrom": 10.199, "positions_angstrom": {"B": [[1.793, 9.861, 5.731], [6.28, 7.848, 4.569], [5.992, 0.447, 1.94], [7.108, 6.69, 3.064], [9.689, 1.467, 7.778], [2.212, 3.824, 9.849], [6.041, 4.278, 3.033], [0.506, 3.956, 7.189], [4.534, 0.355, 10.074], [1.827, 4.136, 2.442], [0.435, 3.306, 9.632], [7.996, 4.249, 8.187], [2.06, 0.038, 8.39], [10.082, 2.531, 6.561], [0.541, 5.128, 1.683], [0.874, 10.143, 4.285], [3.348, 1.48, 4.15], [1.737, 9.651, 2.887], [1.963, 1.257, 5.094], [1.289, 0.455, 9.847], [0.139, 3.506, 2.316], [9.66, 6.093, 2.615], [2.235, 8.94, 4.313], [1.527, 2.371, 2.055], [7.384, 6.42, 8.578], [9.646, 4.053, 0.715], [2.195, 5.076, 0.997], [6.055, 8.334, 9.622], [6.434, 1.703, 3.059], [9.934, 9.658, 10.16], [1.652, 2.197, 0.227], [6.25, 1.224, 4.744], [0.024, 2.394, 0.954], [2.851, 3.285, 1.235], [6.473, 8.988, 2.003], [8.924, 8.352, 6.098], [8.33, 4.707, 10.016], [4.419, 9.968, 2.225], [1.367, 9.299, 7.26], [7.74, 0.914, 4.061], [6.794, 3.515, 9.249], [0.782, 4.96, 10.165], [7.655, 0.564, 2.42], [2.996, 6.575, 0.648], [9.491, 3.711, 3.756], [4.161, 4.991, 7.042], [3.048, 6.085, 7.572], [3.354, 10.085, 3.449], [9.54, 3.225, 8.18], [5.265, 6.119, 1.538], [1.956, 1.138, 3.175], [3.363, 0.154, 5.262], [0.732, 7.371, 9.907], [0.273, 0.126, 8.491], [5.901, 5.398, 5.188]], "N": [[5.42, 3.779, 9.791], [7.95, 6.068, 9.888], [6.475, 8.1, 3.162], [5.664, 4.212, 4.42], [8.466, 6.789, 2.335], [6.858, 8.379, 0.649], [2.211, 7.816, 0.007], [6.18, 5.604, 2.386], [7.87, 5.612, 7.476], [6.375, 7.441, 8.481], [6.115, 3.023, 2.349], [9.83, 8.187, 0.162], [0.528, 6.1, 9.306], [6.904, 6.425, 4.68], [4.366, 6.729, 0.81], [3.695, 7.416, 7.661], [3.737, 9.961, 0.978], [5.637, 1.181, 0.577], [5.671, 8.411, 5.735], [5.29, 5.711, 6.41], [5.011, 9.36, 9.172]], "Si": [[1.881, 7.007, 4.768], [3.909, 2.931, 6.963], [7.796, 2.404, 7.358], [1.843, 3.056, 5.96], [8.328, 7.401, 0.717], [3.98, 4.334, 8.921], [8.683, 2.473, 5.076], [0.566, 7.667, 6.538], [5.315, 7.314, 7.063], [3.234, 1.514, 8.818], [9.167, 9.789, 4.696], [4.969, 2.828, 1.026], [1.992, 4.736, 4.347], [1.068, 5.789, 7.71], [8.304, 6.447, 5.98], [8.926, 0.875, 0.927], [5.29, 10.139, 5.942], [6.4, 0.145, 8.046], [3.199, 8.618, 8.745], [8.7, 9.707, 7.584], [9.878, 5.499, 4.551], [4.887, 2.644, 4.821], [7.13, 1.567, 9.807], [2.087, 9.412, 1.004]]}}, "notes_on_the_results": {"known_limit": "A later test found that the cells of amorphous B₅₅Si₂₄N₂₁ at 2.446 g/cm³ (a packing of 91) have partly unmixed. On average, N is 39% of the atoms in a cell's richer half and 3% in the other, where a random mix would give about 28% and 14%. The means over the cells may therefore depend on their size, and needn't be a uniform film's. "}, "run_times": ["melt and quenches on learned NEPs in LAMMPS, and an anneal on PET-MAD-S 1.6, 6 runs (100 atoms): 4,373 to 6,270 s each on 4 vCPUs (AMD EPYC, Intel Xeon).", "r²SCAN+rVV10 relaxation in VASP, 6 runs (100 atoms): 474 to 744 s each on 16 vCPUs (AMD EPYC, Intel Xeon).", "r²SCAN response to a field in VASP (100 atoms): 1,481 s on 16 vCPUs (Intel Xeon).", "r²SCAN+rVV10 force constants in VASP (100 atoms): 449 s on 16 vCPUs (Intel Xeon).", "r²SCAN+rVV10 elastic constants in VASP, 6 runs (100 atoms): 659 to 1,401 s each on 16 vCPUs (AMD EPYC, Intel Xeon).", "HSE06 levels in VASP, 4 runs (100 atoms): 60 to 103 s each on 16 vCPUs (AMD EPYC).", "r²SCAN optical spectrum in VASP, 4 runs (100 atoms): 214 to 312 s each on 16 vCPUs (AMD EPYC).", "r²SCAN response to a field in VASP, with no result, 3 runs: 1,584 to 3,351 s each on 16 vCPUs (AMD EPYC, Intel Xeon)."]}